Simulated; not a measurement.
{"formula": "Hf3Mn4Si4", "space_group": "Immm", "property": "magnetic ground state among collinear orders", "method": {"name": "r²SCAN", "program": "dft", "known_error": "On metals of V to Ni other than oxides and halides in our tests, it told rightly whether a magnet has a net moment or is an antiferromagnet in 82 of 96, made strong magnets' net moments 14% too large on average, and gave moments to 13 of 22 that have no magnetic order. Its competing phases and elements may have used any of our builds. Put on one zero, their energies agreed within 0.13 meV per atom in nine of ten, but about one magnetic run in fifty ended in another state."}, "notes": ["The moments are spins alone, and a site's is that within a sphere whose radius is about 0.4 of its atom's shortest bond.", "A label such as Hf1 counts that element's sites, in the structure's order.", "The values with spin–orbit coupling rest on a further run, with no atom moved and the spins started along c. All the others leave it out.", "Plain r²SCAN's moments in the antiferromagnetic metals that we tested were about right where the measured ones are large, but 1 to 2 μB too high where those are about 2 μB or less. Plain r²SCAN also gives moments, small or large, to many metals that have no magnetic order."], "caution": "Some of these results are doubtful; see the notes after them.", "values": {"magnetic_order": "antiferromagnetic", "kind_of_order_is_decided_in_this_method": true, "net_moment_μB_per_formula_unit": 0.0, "site_moments_μB": {"Hf1": [0.15, -0.15], "Hf2": [0.13, -0.13], "Mn": [2.79, -2.79], "Si1": [0.03, -0.03]}, "with_spin_orbit": {"sizes_of_spin_moments_μB": {"Mn": 2.79}}, "without_it_on_the_same_k_points": {"sizes_of_spin_moments_μB": {"Mn": 2.8}}, "list_of_orders": [{"order": "spins opposed in none of the Mn–Mn pairs at 2.68 Å, none at 2.76 Å and 1/3 at 4.57 Å", "energy_meV_per_magnetic_atom": -20}, {"order": "parallel spins", "energy_meV_per_magnetic_atom": 0}, {"order": "the ground state's order (spins opposed in none of the Mn–Mn pairs at 2.68 Å, all at 2.76 Å and none at 4.57 Å)", "energy_meV_per_magnetic_atom": 2.7}, {"order": "spins opposed in none of the Mn–Mn pairs at 2.68 Å, half at 2.76 Å and 1/3 at 4.57 Å", "energy_meV_per_magnetic_atom": 35}, {"order": "spins opposed in all of the Mn–Mn pairs at 2.68 Å, none at 2.76 Å and 2/3 at 4.57 Å", "energy_meV_per_magnetic_atom": 40}]}, "structure": {"cell": {"a": 3.814, "b": 6.714, "c": 12.969}, "sites": [["Hf", "2a", 0, 0, 0], ["Hf", "4j", 0.5, 0, 0.3763], ["Mn", "8l", 0, 0.3066, 0.3264], ["Si", "4h", 0, 0.1883, 0.5], ["Si", "4i", 0, 0, 0.22]], "relaxed_in": "r²SCAN", "starting_structure": "a calculated one from the Alexandria database"}, "ground_state": {"method": "r²SCAN", "program": "dft", "energy_above_hull_meV_per_atom": 49}, "notes_on_the_results": {"notes": ["By their coarse meshes of k-points, the list's energies can be several meV off.", "Spins are parallel out to 2.60 Å, and opposed in all of the Mn–Mn pairs at 2.85 Å and in none at 3.81 Å. The spins form (001) layers 2.0 to 4.5 Å apart, two up and two down.", "This is the lowest state found from 24 collinear starts. The list's distances and energies, per Mn, are from rougher runs with fewer k-points, on the structure relaxed from parallel spins. With the two compared states relaxed and with the full k-points, this state lies 31 meV per Mn below parallel spins. The order that is lowest in the list ends 4.2 meV per Mn above this one. The list leaves out further states, from +36 up.", "This order ends lower than in the list, after a relaxation that strains the crystal by up to 2.7% and shifts atoms by up to 0.04 Å."]}}